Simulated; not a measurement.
{"formula": "BaCo3V2O8(OH)2", "space_group": "R-3m", "property": "dielectric response", "method": {"name": "r²SCAN+U (U = 2.3 eV on Co and 1 eV on V) finite displacements for the vibrations and the Born charges, by forces and Berry phases, and HSE06 perturbation theory for the electronic permittivity, at 0 K, in its magnetic order and averaged over that order's domains", "program": "dft", "known_error": "In our tests of this method on magnetic insulators in which HSE06 gave a value, most of them with a U, the electronic permittivity was typically 5% from the measured one (12 crystals, whose mean errors reached 10%), and the static one typically 7% (15, many measured at room temperature, whose mean errors reached 21%), but no tested crystal was molecular or hydrogen-bonded."}, "notes": ["Perturbation theory here doesn't take r²SCAN with spin, so the electronic permittivity is HSE06's, on the same structure.", "The indices and the reflectance, at normal incidence, hold well below the gap and above the vibrations, and the polarisability is by Clausius and Mossotti's relation. A single permittivity is a mean over directions, and the single index and the reflectance follow from the mean electronic permittivity. The principal indices are listed lowest first, and the birefringence is their spread.", "Tensors have x along a and y in the plane of a and b, and a Born tensor is that of the atom at its site's listed position, with a row for each direction of the field. An element's sites are numbered in the structure's order.", "The listed frequencies are harmonic, at Γ and transverse, with each degenerate set given once, and a negative one is imaginary. Stability away from Γ wasn't calculated.", "The remaining notes are on the crystal's structure and ground state.", "In our tests on oxides, the gap in r²SCAN with a U missed measured ones by 0.5 eV on average, and was about as often too wide as too narrow.", "r²SCAN+U can choose the wrong magnetic order, or give one to a crystal that really has none."], "caution": "Some of these results are doubtful; see the notes after them.", "structure": {"cell": {"a": 5.911, "c": 21.1}, "sites": [["Ba", "3a", 0, 0, 0], ["Co", "9d", 0.5, 0, 0.5], ["V", "6c", 0, 0, 0.4134], ["O", "6c", 0, 0, 0.2126], ["O", "6c", 0, 0, 0.3345], ["O", "18h", 0.162, 0.838, 0.5612], ["H", "6c", 0, 0, 0.2596]], "relaxed_in": "r²SCAN+U (U = 2.3 eV on Co and 1 eV on V)", "starting_structure": "a measured one from the Crystallography Open Database"}, "values": {"static_permittivity": null, "electronic_permittivity": 3.82, "ionic_permittivity": null, "refractive_index": 1.96, "principal_refractive_indices": [1.955, 1.956, 1.956], "birefringence": 0.001, "reflectance_below_the_gap": 0.105, "electronic_polarisability_Å3_per_formula_unit": 24.6, "static_permittivity_tensor": null, "electronic_permittivity_tensor": [[3.83, 0, 0], [0, 3.83, 0], [0, 0, 3.82]], "born_charges_e": [{"site": "Ba", "mean": 2.85, "tensor": [[2.78, 0, 0], [0, 2.78, 0], [0, 0, 2.97]]}, {"site": "Co", "mean": 2.28, "tensor": [[2.81, 0, 0], [0, 2.05, 0.57], [0, 0.1, 1.96]]}, {"site": "V", "mean": 3.7, "tensor": [[3.73, 0, 0], [0, 3.73, 0], [0, 0, 3.64]]}, {"site": "O1", "mean": -1.73, "tensor": [[-1.56, 0, 0], [0, -1.56, 0], [0, 0, -2.07]]}, {"site": "O2", "mean": -1.81, "tensor": [[-0.83, 0, 0], [0, -0.83, 0], [0, 0, -3.77]]}, {"site": "O3", "mean": -1.95, "tensor": [[-2.77, 0.96, 0.69], [0.96, -1.66, -0.4], [0.58, -0.33, -1.42]]}, {"site": "H", "mean": 0.86, "tensor": [[0.27, 0, 0], [0, 0.27, 0], [0, 0, 2.03]]}], "infrared_active_frequencies_cm-1": [-7, 115, 118, 162, 194, 215, 230, 272, 362, 370, 381, 507, 583, 729, 780, 904, 1036, 3127], "permittivity_that_each_adds": null, "other_optical_frequencies_cm-1": [103, 127, 172, 182, 236, 277, 329, 365, 403, 473, 487, 725, 803, 910, 1012, 3129], "highest_polar_longitudinal_frequency_cm-1": 3209}, "ground_state": {"method": "r²SCAN+U", "program": "dft", "energy_above_hull_meV_per_atom": 0, "magnetic_order": "antiferromagnetic"}, "notes_on_the_results": {"notes": ["The static permittivity is too unsure to count as a result. A polar vibration, at 7i cm⁻¹, is too near zero to tell whether the crystal would distort, since for such a vibration a real frequency under 22 cm⁻¹ can't be told from an imaginary one. From the electrons and the real vibrations alone, the static permittivity would be 8.65 in the plane of a and b and 8.81 along c, with a mean of 8.70. That leaves out a polar vibration that came out imaginary or at zero, so a real crystal's value may be far higher for a field along that vibration's dipole.", "The lowest optical vibration's kinetic energy is 58% Ba and 31% O, and the highest one's 93% H.", "By site, the lowest vibration's kinetic energy is 58% Ba and 26% O2.", "A proton lies in a short hydrogen bond, which harmonic vibrations describe poorly.", "The structure's symmetry forbids piezoelectricity.", "A comparison in PBEsol, with a U of 3.32 eV on Co and 2.4 eV on V, on the crystal relaxed again, gave no result. One of its runs stopped before its end. That relaxation, and any run in PBEsol with phonons or Berry phases, count in this record's times, but not in its values."]}, "run_times": {"this_property": ["r²SCAN+U finite-difference Γ-point phonons with their ground state (36 atoms, 45 k-points, spin-polarised): 1.7 h on 16 vCPUs (AMD EPYC).", "r²SCAN+U single point with Berry-phase polarisation, 109 runs (36 atoms, 60 k-points, spin-polarised): 35 s to 4.2 min each on 16 vCPUs, summing to 2.8 h.", "HSE06 single point (36 atoms, 18 k-points, spin-polarised): 2.8 h on 16 vCPUs (AMD EPYC).", "HSE06 DFPT permittivity and Born charges with their ground state (36 atoms, 18 k-points, spin-polarised): 2.7 h on 32 vCPUs (AMD EPYC).", "PBEsol+U single point, 3 runs (36 atoms, spin-polarised): from 23 s (24 k-points) to 85 s (96 k-points) on 16 vCPUs (AMD EPYC), summing to 2.4 min.", "PBEsol+U search for the lowest filling of the orbitals (36 atoms, 8 k-points, spin-polarised, light settings): 11 min on 4 vCPUs (AMD EPYC).", "PBEsol+U relaxation (36 atoms, 24 k-points, spin-polarised, 12 steps): 2.5 min on 16 vCPUs (AMD EPYC).", "PBEsol+U single point with band energies, 2 runs (36 atoms, 96 k-points, spin-polarised): 72 s (bands at 47 k-points) and 79 s (bands at 65 k-points) on 16 vCPUs (AMD EPYC).", "PBEsol+U DFPT Γ-point phonons, permittivity and Born charges with their ground state, unfinished (36 atoms, 36 k-points, spin-polarised): 86 min on 16 vCPUs (AMD EPYC).", "Together these used 229 vCPU-hours."]}}